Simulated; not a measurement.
{"formula": "NaCuCoF5", "space_group": "P-1", "property": "relaxed structure and formation energy", "method": {"name": "r²SCAN+U (U = 2.3 eV on Co)", "program": "dft", "known_error": "On oxides and halides with a U in our tests, it missed measured formation enthalpies by 0.03 eV per atom and volumes by 1% on average. Its competing phases and elements may have used any of our builds. Put on one zero, their energies agreed within 0.13 meV per atom in nine of ten, but about one magnetic run in fifty ended in another state."}, "notes": ["A learned potential took the relaxation's first steps, and DFT finished it. No distortion of lower symmetry was looked for, except any that an order of spins or orbitals brings, so the crystal may be unstable against one.", "The hull is built from a list of measured and predicted phases of these elements, in the same method. Most of those were relaxed by a learned potential and then loosely by DFT, which in a few left the potential's cell as it was.", "The energies of the metals with a U, and of O₂, F₂ and Cl₂, each have a shift that is fitted to measured formation enthalpies.", "In our tests on fluorides of Cr and Co, the method favoured the metal's higher valence by about 0.2 eV per metal atom, which bears on the energy above the hull.", "A label such as Co1 counts that element's sites, in the structure's order.", "The formation energy is relative to bcc Na, fcc Cu, Co's fitted energy and F₂'s fitted energy.", "Our list of phases has no other structure of this formula, so none was compared.", "r²SCAN+U can choose the wrong magnetic order, or give one to a crystal that really has none.", "With a U, an order of the d orbitals can distort a crystal far more than it really does."], "caution": "Some of these results are doubtful; see the notes after them.", "values": {"formation_energy_eV_per_atom": -2.303, "energy_above_hull_meV_per_atom": 39, "band_gap_eV": 1.14, "gap_is_direct": false, "least_direct_gap_eV": 1.18, "density_g_per_cm3": 4.07, "volume_Å3_per_atom": 12.25, "magnetic_order": "ferrimagnetic", "kind_of_order_is_decided_in_this_method": true, "net_moment_μB_per_formula_unit": 2.0, "dimensions_of_bonding": 3, "is_polar": false, "nearest_neighbours_Å": {"Cu–F": 1.89, "Co–F": 1.96, "Na–F": 2.18}, "neighbours": {"Na": "6 F at 2.18 to 2.50 Å [NaF₆ octahedron, uneven bonds, angles 68 to 113°]", "Cu": "6 F (5 at 1.89 to 2.12 and 1 at 2.62 Å) [CuF₆ octahedron, uneven bonds, angles 74 to 106°]", "Co1 and Co2": "6 F at 1.96 to 2.13 Å [CoF₆ octahedron, angles 76 to 104°]", "F1 and F4": "1 Cu at 1.93 to 2.12 Å, 1 Co at 1.96 to 1.99 Å and 1 Na at 2.18 to 2.20 Å", "F2": "1 Cu at 2.00 Å, 2 Co at 2.09 and 2.13 Å and 1 Na at 2.39 Å", "F3": "1 Cu at 1.89 Å, 1 Co at 2.07 Å and 2 Na at 2.31 and 2.50 Å", "F5": "2 Cu at 1.91 and 2.62 Å, 1 Co at 2.06 Å and 1 Na at 2.32 Å"}, "shortest_distances_of_other_pairs_Å": {"Na–Cu": 3.0, "Cu–Co": 3.1, "Na–Co": 3.27, "Cu–Cu": 3.46, "Co–Co": 3.65, "Na–Na": 3.9}, "lowest_mixture_of_other_formulas": [{"formula": "NaCuF3", "space_group": "P-1", "share_of_atoms": 0.625, "formation_energy_eV_per_atom": -2.33, "structure_is_from": "the Materials Project"}, {"formula": "CoF2", "space_group": "P4_2/mnm", "share_of_atoms": 0.375, "formation_energy_eV_per_atom": -2.363, "structure_is_from": "the Materials Project"}], "energy_above_that_mixture_meV_per_atom": 39}, "structure": {"cell": {"a": 5.31, "b": 5.915, "c": 7.301, "alpha": 105.72, "beta": 91.66, "gamma": 115.71}, "sites": [["Na", "2i", 0.3482, 0.6941, 0.2675], ["Cu", "2i", 0.3912, 0.7634, 0.775], ["Co", "1a", 0, 0, 0], ["Co", "1b", 0, 0, 0.5], ["F", "2i", 0.0349, 0.677, 0.8667], ["F", "2i", 0.21, 0.0248, 0.2571], ["F", "2i", 0.2621, 0.85, 0.5724], ["F", "2i", 0.2902, 0.3621, 0.639], ["F", "2i", 0.4223, 0.2134, 0.9878]], "relaxed_in": "r²SCAN+U (U = 2.3 eV on Co)", "before_relaxation": {"source": "a calculated one from the Alexandria database", "space_group": "C2/c", "cell": {"a": 6.39, "b": 9.477, "c": 7.555, "beta": 109.37}, "sites": [["Na", "4e", 0, 0.3079, 0.25], ["Cu", "4e", 0, 0.652, 0.25], ["Co", "4a", 0, 0, 0], ["F", "4e", 0, 0.0707, 0.25], ["F", "8f", 0.0163, 0.2155, 0.5618], ["F", "8f", 0.1657, 0.4949, 0.9152]]}}, "notes_on_the_results": {"notes": ["The crystal's relaxation began in space group C2/c with 16 atoms in the primitive cell, and didn't keep that symmetry.", "Through its 6 F, Na shares a face with 1 Cu, edges with 1 Na and 2 Co, and corners with 4 Cu and 3 Co. Through its 6 F, Cu shares a face with 1 Na, edges with 1 Cu and 2 Co, and corners with 4 Na and 3 Co. Through its 6 F, Co1 shares edges with 4 Cu, and corners with 6 Na and 2 Co (Co–F–Co 120°). Through its 6 F, Co2 shares edges with 4 Na, and corners with 6 Cu and 2 Co (Co–F–Co 120°).", "Occupations of the d shells' natural orbitals, out of 1 for each spin, with U = 2.3 eV on Co: Co2, majority 1.00 × 3, 0.99 × 2 and minority 1.00 × 2, 0.10, 0.07, 0.04; Co1, majority 1.00 × 4, 0.99 and minority 1.00 × 2, 0.10, 0.08, 0.03.", "The electrons with a U may settle in several states, and this is the lowest that a search found in this cell. The orbitals with a U have less symmetry than the starting structure, and the atoms were free to follow.", "The band gap is indirect, from Γ to the zone-boundary point k = (0.5, −0.5, 0.5). Both edges of the gap belong to the majority spin. The least direct gap within one spin lies at Γ. Here k is in the reciprocal axes of the conventional cell.", "The crystal has moments on Cu, which has no U, and in our tests on such compounds the gap in r²SCAN+U was typically a third of HSE06's."]}, "run_times": {"relaxation_and_ground_state": ["The learned potential PET-OMat, first guess at the structure, which DFT may not use (16 atoms): 10 s on 4 vCPUs (Intel Xeon).", "r²SCAN+U single point, 11 runs (16 atoms): from 11 s (45 k-points, light settings) to 76 s (45 k-points, spin-polarised) on 4 vCPUs (Intel Xeon), summing to 6.0 min.", "r²SCAN+U single point, 69 runs (spin-polarised): from 6 s (16 atoms, 64 k-points, light settings) to 3.1 min (32 atoms, 105 k-points) on 16 vCPUs, summing to 53 min.", "r²SCAN+U search for the lowest filling of the orbitals, 3 runs (spin-polarised, light settings): from 2.4 min (16 atoms, 12 k-points) to 8.6 min (32 atoms, 8 k-points) on 4 vCPUs (Intel Xeon), summing to 14 min.", "r²SCAN+U relaxation, 11 runs: from 7 s (16 atoms, 45 k-points, 8 steps) to 3.9 min (32 atoms, 32 k-points, spin-polarised, 2 steps) on 16 vCPUs, summing to 11 min.", "r²SCAN+U single point with band energies, 2 runs (16 atoms, 245 k-points, spin-polarised): 68 s (bands at 192 k-points) and 91 s (bands at 29 k-points) on 16 vCPUs (Intel Xeon).", "Together these used 19 vCPU-hours."]}}